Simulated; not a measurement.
{"formula": "SnGeO4", "space_group": "I4_1md", "property": "dielectric response", "method": {"name": "r²SCAN perturbation theory, at 0 K", "program": "dft", "known_error": "In our tests against measurements, in r²SCAN, electronic permittivities of main-group and closed-shell compounds were typically 4% too high (65 crystals), and static ones under 20 were 4% off (85, mostly measured at room temperature)."}, "notes": ["The indices and the reflectance, at normal incidence, hold well below the gap and above the vibrations, and the polarisability is by Clausius and Mossotti's relation. A single permittivity is a mean over directions, and the single index and the reflectance follow from the mean electronic permittivity. The principal indices are listed lowest first, and the birefringence is their spread.", "Tensors have x along a and y in the plane of a and b, and a Born tensor is that of the atom at its site's listed position, with a row for each direction of the field. An element's sites are numbered in the structure's order.", "The listed frequencies are harmonic, at Γ and transverse, with each degenerate set given once. Stability away from Γ wasn't calculated.", "The static permittivity is for a cell that keeps its shape, so it leaves out any part from a piezoelectric strain.", "The values leave out spin–orbit coupling.", "The remaining notes are on the crystal's structure and ground state.", "The gap of an oxide of Zn, Cd, In or tetravalent Sn in r²SCAN is often half the real one."], "values": {"static_permittivity": 15.2, "electronic_permittivity": 4.13, "ionic_permittivity": 11.1, "refractive_index": 2.03, "principal_refractive_indices": [2.005, 2.005, 2.088], "birefringence": 0.082, "reflectance_below_the_gap": 0.116, "electronic_polarisability_Å3_per_formula_unit": 7.84, "static_permittivity_tensor": [[17.8, 0, 0], [0, 17.8, 0], [0, 0, 10.1]], "electronic_permittivity_tensor": [[4.02, 0, 0], [0, 4.02, 0], [0, 0, 4.36]], "born_charges_e": [{"site": "Sn", "mean": 4.21, "tensor": [[4.52, 0, 0], [0, 3.59, 0], [0, 0, 4.52]]}, {"site": "Ge", "mean": 4.34, "tensor": [[4.84, 0, 0], [0, 3.69, 0], [0, 0, 4.49]]}, {"site": "O1", "mean": -2.13, "tensor": [[-1.38, 0, 0], [0, -2.72, 0.15], [0, 0.13, -2.29]]}, {"site": "O2", "mean": -2.14, "tensor": [[-1.34, 0, 0], [0, -2.88, -0.17], [0, -0.13, -2.21]]}], "infrared_active_frequencies_cm-1": [131, 193, 256, 286, 313, 366, 466, 467, 532, 539, 619, 658, 661, 783], "permittivity_that_each_adds": [0.22, 2.63, 5.3, 0.0, 0.1, 0.04, 1.51, 0.04, 0.2, 0.36, 0.02, 0.0, 0.66, 0.0], "other_optical_frequencies_cm-1": [135, 173, 272, 286, 371, 416, 566, 594, 717, 831], "highest_polar_longitudinal_frequency_cm-1": 785}, "structure": {"cell": {"a": 6.506, "c": 6.074}, "sites": [["Sn", "4a", 0, 0, 0], ["Ge", "4a", 0, 0, 0.497], ["O", "8b", 0, 0.1902, 0.2671], ["O", "8b", 0, 0.1944, 0.7327]], "relaxed_in": "r²SCAN", "starting_structure": "a calculated one from the Alexandria database"}, "ground_state": {"method": "r²SCAN", "program": "dft", "energy_above_hull_meV_per_atom": 50, "magnetic_order": "none"}, "notes_on_the_results": {"notes": ["Of the 11.1 that the ions add to the mean permittivity, 5.30 comes from the vibration at 256 cm⁻¹ (kinetic energy 68% O and 30% Sn), 2.63 from that at 193 cm⁻¹ (77% Ge and 18% Sn) and 1.51 from that at 466 cm⁻¹ (76% O and 21% Ge). The lowest vibration that adds 0.1 or more is at 131 cm⁻¹ (52% Sn, 27% Ge and 21% O), and adds 0.22. The polar vibrations' mean frequency, weighted by what each adds and taken over inverse squares, is 251 cm⁻¹.", "The lowest optical vibration's kinetic energy is 52% Sn, 27% Ge and 21% O, and the highest one's 100% O."]}, "run_times": {"this_property": ["r²SCAN DFPT Γ-point phonons, permittivity and Born charges with their ground state (12 atoms, 5×5×5 k-mesh, further k-points of its own for the field's response): 35 s on 16 vCPUs (AMD EPYC)."]}}